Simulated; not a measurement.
{"material": "amorphous Hf₀.₇Si₀.₃O₂ on GaN", "family": "amorphous insulators on GaN and silicon carbide", "design": {"channel": "GaN", "host": "Hf", "guest": "Si", "share": 0.3, "nitrogen": 0}, "what": "one periodic stack of amorphous Hf₀.₇Si₀.₃O₂ and GaN(0001), with two interfaces", "formula": "Ga120Hf26H18N120O83Si11", "method": "Quenched from the melt with the learned potential PET-MAD, and partly relaxed in r²SCAN with the channel's inner planes held. The barriers use this stack's line-up, HSE06 edges for the channel, and dielectric-dependent PBE0 edges for the vibrating glass. The channel is two mirrored halves, whose backs are capped with hydrogen and face each other across a gap.", "check_against_measurements": {"summary": "Barriers for holes were compared with 18 photoemission values from three groups, mostly of simple oxides on GaN. A change of insulator within one group's values was 0.63 eV off, against 1.03 eV for predicting no change, but among the metal oxides alone it was hardly better than predicting no change. Barriers for electrons failed the same check (1.6 eV off, no better than no change), and oxynitrides, the interface's own dipole and the other properties are unchecked.", "properties": {"barrier for holes": {"bar": "missed, with an error in a change of 0.63 eV, where 0.5 was allowed and predicting no change gives 1.03", "least_change_taken_as_resolved": "0.65 eV"}}, "failed": {"barrier for electrons": "an error in a change of 1.63 eV, against a bar of 0.50 and 1.60 for predicting no change"}}, "caveats": ["The hybrid's gaps of these glasses can miss those of real films by about 2 eV either way. Silica's is 9.9 eV against a measured 8.9 (Afanas'ev and Stesmans, 2000), and MgO's barriers on GaN are 2.3 eV for holes and 0.1 for electrons, against a measured 1.2 and 2.8 (Supardan and colleagues, 2019)."], "caution": "Some of these results are doubtful; see the notes after them.", "against_photoemission": "This very pair wasn't compared. In the check's HfO₂ on GaN, the barrier for holes is 0.31 eV above the median of 2 series of measurements (whose values span 1.3 eV). This design may miss by another amount.", "quench_ps": 13.8, "barriers_ev": {"electrons": 2.521, "holes": 1.226}, "r2scan_gap_at_one_k_point_ev": 2.358, "largest_force_left_ev_angstrom": 0.025, "structure_from_learned_potential": {"lattice_angstrom": [[9.567, 5.524, 0.0], [-9.567, 5.524, 0.0], [0.0, 0.0, 46.081]], "sites_fractional": [["Ga", 0.999, 0.5057, 0.612], ["Ga", 0.1647, 0.8302, 0.6062], ["Ga", 0.001, 0.9917, 0.6085], ["Ga", 0.1676, 0.3326, 0.6096], ["Ga", 0.3285, 0.6641, 0.6089], ["Ga", 0.3275, 0.1568, 0.6097], ["Ga", 0.4937, 0.496, 0.6065], ["Ga", 0.6676, 0.8321, 0.6069], ["Ga", 0.5003, 0.997, 0.6093], ["Ga", 0.6653, 0.3247, 0.6101], ["Ga", 0.8241, 0.6604, 0.6096], ["Ga", 0.8363, 0.1658, 0.6085], ["N", 0.1633, 0.663, 0.5943], ["N", 0.3349, 0.9959, 0.594], ["N", 0.1636, 0.1635, 0.5952], ["N", 0.3296, 0.4986, 0.5939], ["N", 0.4982, 0.829, 0.5953], ["N", 0.4971, 0.3271, 0.597], ["N", 0.6631, 0.6617, 0.5936], ["N", 0.8368, 0.9994, 0.5949], ["N", 0.6687, 0.1634, 0.5946], ["N", 0.8284, 0.4964, 0.5962], ["N", 0.992, 0.8233, 0.5945], ["N", 0.0008, 0.3378, 0.597], ["Ga", 0.1659, 0.6654, 0.5524], ["Ga", 0.3342, 0.9999, 0.5523], ["Ga", 0.1665, 0.1666, 0.5529], ["Ga", 0.3324, 0.5001, 0.5521], ["Ga", 0.4992, 0.8327, 0.5528], ["Ga", 0.4998, 0.3319, 0.5532], ["Ga", 0.6669, 0.6661, 0.5519], ["Ga", 0.8343, 0.0004, 0.5524], ["Ga", 0.6669, 0.1663, 0.5526], ["Ga", 0.8331, 0.4996, 0.5534], ["Ga", 0.9983, 0.8317, 0.5522], ["Ga", 0.0006, 0.3349, 0.5536], ["N", 0.0, 0.5, 0.5386], ["N", 0.1667, 0.8333, 0.5386], ["N", 0.0, 0.0, 0.5386], ["N", 0.1667, 0.3333, 0.5386], ["N", 0.3333, 0.6667, 0.5386], ["N", 0.3333, 0.1667, 0.5386], ["N", 0.5, 0.5, 0.5386], ["N", 0.6667, 0.8333, 0.5386], ["N", 0.5, 0.0, 0.5386], ["N", 0.6667, 0.3333, 0.5386], ["N", 0.8333, 0.6667, 0.5386], ["N", 0.8333, 0.1667, 0.5386], ["Ga", 0.0, 0.5, 0.4962], ["Ga", 0.1667, 0.8333, 0.4962], ["Ga", 0.0, 0.0, 0.4962], ["Ga", 0.1667, 0.3333, 0.4962], ["Ga", 0.3333, 0.6667, 0.4962], ["Ga", 0.3333, 0.1667, 0.4962], ["Ga", 0.5, 0.5, 0.4962], ["Ga", 0.6667, 0.8333, 0.4962], ["Ga", 0.5, 0.0, 0.4962], ["Ga", 0.6667, 0.3333, 0.4962], ["Ga", 0.8333, 0.6667, 0.4962], ["Ga", 0.8333, 0.1667, 0.4962], ["N", 0.1667, 0.6667, 0.4823], ["N", 0.3333, 1.0, 0.4823], ["N", 0.1667, 0.1667, 0.4823], ["N", 0.3333, 0.5, 0.4823], ["N", 0.5, 0.8333, 0.4823], ["N", 0.5, 0.3333, 0.4823], ["N", 0.6667, 0.6667, 0.4823], ["N", 0.8333, 1.0, 0.4823], ["N", 0.6667, 0.1667, 0.4823], ["N", 0.8333, 0.5, 0.4823], ["N", 0.0, 0.8333, 0.4823], ["N", 1.0, 0.3333, 0.4823], ["Ga", 0.1667, 0.6667, 0.4398], ["Ga", 0.3333, 1.0, 0.4398], ["Ga", 0.1667, 0.1667, 0.4398], ["Ga", 0.3333, 0.5, 0.4398], ["Ga", 0.5, 0.8333, 0.4398], ["Ga", 0.5, 0.3333, 0.4398], ["Ga", 0.6667, 0.6667, 0.4398], ["Ga", 0.8333, 1.0, 0.4398], ["Ga", 0.6667, 0.1667, 0.4398], ["Ga", 0.8333, 0.5, 0.4398], ["Ga", 0.0, 0.8333, 0.4398], ["Ga", 1.0, 0.3333, 0.4398], ["N", 0.0, 0.5, 0.4259], ["N", 0.1667, 0.8333, 0.4259], ["N", 0.0, 0.0, 0.4259], ["N", 0.1667, 0.3333, 0.4259], ["N", 0.3333, 0.6667, 0.4259], ["N", 0.3333, 0.1667, 0.4259], ["N", 0.5, 0.5, 0.4259], ["N", 0.6667, 0.8333, 0.4259], ["N", 0.5, 0.0, 0.4259], ["N", 0.6667, 0.3333, 0.4259], ["N", 0.8333, 0.6667, 0.4259], ["N", 0.8333, 0.1667, 0.4259], ["Ga", 0.0, 0.5, 0.3834], ["Ga", 0.1667, 0.8333, 0.3834], ["Ga", 0.0, 0.0, 0.3834], ["Ga", 0.1667, 0.3333, 0.3834], ["Ga", 0.3333, 0.6667, 0.3834], ["Ga", 0.3333, 0.1667, 0.3834], ["Ga", 0.5, 0.5, 0.3834], ["Ga", 0.6667, 0.8333, 0.3834], ["Ga", 0.5, 0.0, 0.3834], ["Ga", 0.6667, 0.3333, 0.3834], ["Ga", 0.8333, 0.6667, 0.3834], ["Ga", 0.8333, 0.1667, 0.3834], ["N", 0.1667, 0.6667, 0.3695], ["N", 0.3333, 1.0, 0.3695], ["N", 0.1667, 0.1667, 0.3695], ["N", 0.3333, 0.5, 0.3695], ["N", 0.5, 0.8333, 0.3695], ["N", 0.5, 0.3333, 0.3695], ["N", 0.6667, 0.6667, 0.3695], ["N", 0.8333, 1.0, 0.3695], ["N", 0.6667, 0.1667, 0.3695], ["N", 0.8333, 0.5, 0.3695], ["N", 0.0, 0.8333, 0.3695], ["N", 1.0, 0.3333, 0.3695], ["H", 0.3333, 1.0, 0.3474], ["H", 0.1667, 0.1667, 0.3474], ["H", 0.3333, 0.5, 0.3474], ["H", 0.5, 0.8333, 0.3474], ["H", 0.6667, 0.6667, 0.3474], ["H", 0.6667, 0.1667, 0.3474], ["H", 0.8333, 0.5, 0.3474], ["H", 0.0, 0.8333, 0.3474], ["H", 1.0, 0.3333, 0.3474], ["Ga", 0.0037, 0.5008, 0.0008], ["Ga", 0.1706, 0.8363, 0.0002], ["Ga", 0.0026, 0.0008, 0.9966], ["Ga", 0.1753, 0.3469, 0.0006], ["Ga", 0.3442, 0.6749, 0.0034], ["Ga", 0.3327, 0.168, 0.0003], ["Ga", 0.5047, 0.499, 0.0023], ["Ga", 0.6722, 0.8374, 0.995], ["Ga", 0.5049, 0.0061, 0.001], ["Ga", 0.6691, 0.331, 0.9985], ["Ga", 0.8369, 0.6701, 0.0069], ["Ga", 0.8352, 0.1671, 0.9988], ["N", 0.1706, 0.6688, 0.0138], ["N", 0.3341, 0.0016, 0.0147], ["N", 0.1657, 0.1718, 0.0123], ["N", 0.3422, 0.5065, 0.0161], ["N", 0.5133, 0.8431, 0.0145], ["N", 0.5047, 0.3322, 0.0142], ["N", 0.6709, 0.6723, 0.0136], ["N", 0.8367, 0.9994, 0.0118], ["N", 0.671, 0.1702, 0.0145], ["N", 0.8348, 0.5004, 0.013], ["N", 0.0048, 0.8359, 0.0143], ["N", 0.0025, 0.3341, 0.014], ["Ga", 0.1671, 0.6671, 0.0565], ["Ga", 0.3339, 0.0004, 0.0565], ["Ga", 0.166, 0.1671, 0.0555], ["Ga", 0.3339, 0.5002, 0.0575], ["Ga", 0.5035, 0.8358, 0.0564], ["Ga", 0.5007, 0.3324, 0.0563], ["Ga", 0.6657, 0.6685, 0.0567], ["Ga", 0.8333, 0.9993, 0.0547], ["Ga", 0.6674, 0.167, 0.0563], ["Ga", 0.8329, 0.498, 0.0568], ["Ga", 0.0025, 0.8359, 0.057], ["Ga", 0.9999, 0.3323, 0.0562], ["N", 0.0, 0.5, 0.0703], ["N", 0.1667, 0.8333, 0.0703], ["N", 0.0, 0.0, 0.0703], ["N", 0.1667, 0.3333, 0.0703], ["N", 0.3333, 0.6667, 0.0703], ["N", 0.3333, 0.1667, 0.0703], ["N", 0.5, 0.5, 0.0703], ["N", 0.6667, 0.8333, 0.0703], ["N", 0.5, 0.0, 0.0703], ["N", 0.6667, 0.3333, 0.0703], ["N", 0.8333, 0.6667, 0.0703], ["N", 0.8333, 0.1667, 0.0703], ["Ga", 0.0, 0.5, 0.1127], ["Ga", 0.1667, 0.8333, 0.1127], ["Ga", 0.0, 0.0, 0.1127], ["Ga", 0.1667, 0.3333, 0.1127], ["Ga", 0.3333, 0.6667, 0.1127], ["Ga", 0.3333, 0.1667, 0.1127], ["Ga", 0.5, 0.5, 0.1127], ["Ga", 0.6667, 0.8333, 0.1127], ["Ga", 0.5, 0.0, 0.1127], ["Ga", 0.6667, 0.3333, 0.1127], ["Ga", 0.8333, 0.6667, 0.1127], ["Ga", 0.8333, 0.1667, 0.1127], ["N", 0.1667, 0.6667, 0.1266], ["N", 0.3333, 1.0, 0.1266], ["N", 0.1667, 0.1667, 0.1266], ["N", 0.3333, 0.5, 0.1266], ["N", 0.5, 0.8333, 0.1266], ["N", 0.5, 0.3333, 0.1266], ["N", 0.6667, 0.6667, 0.1266], ["N", 0.8333, 1.0, 0.1266], ["N", 0.6667, 0.1667, 0.1266], ["N", 0.8333, 0.5, 0.1266], ["N", 0.0, 0.8333, 0.1266], ["N", 1.0, 0.3333, 0.1266], ["Ga", 0.1667, 0.6667, 0.1691], ["Ga", 0.3333, 1.0, 0.1691], ["Ga", 0.1667, 0.1667, 0.1691], ["Ga", 0.3333, 0.5, 0.1691], ["Ga", 0.5, 0.8333, 0.1691], ["Ga", 0.5, 0.3333, 0.1691], ["Ga", 0.6667, 0.6667, 0.1691], ["Ga", 0.8333, 1.0, 0.1691], ["Ga", 0.6667, 0.1667, 0.1691], ["Ga", 0.8333, 0.5, 0.1691], ["Ga", 0.0, 0.8333, 0.1691], ["Ga", 1.0, 0.3333, 0.1691], ["N", 0.0, 0.5, 0.183], ["N", 0.1667, 0.8333, 0.183], ["N", 0.0, 0.0, 0.183], ["N", 0.1667, 0.3333, 0.183], ["N", 0.3333, 0.6667, 0.183], ["N", 0.3333, 0.1667, 0.183], ["N", 0.5, 0.5, 0.183], ["N", 0.6667, 0.8333, 0.183], ["N", 0.5, 0.0, 0.183], ["N", 0.6667, 0.3333, 0.183], ["N", 0.8333, 0.6667, 0.183], ["N", 0.8333, 0.1667, 0.183], ["Ga", 0.0, 0.5, 0.2254], ["Ga", 0.1667, 0.8333, 0.2254], ["Ga", 0.0, 0.0, 0.2254], ["Ga", 0.1667, 0.3333, 0.2254], ["Ga", 0.3333, 0.6667, 0.2254], ["Ga", 0.3333, 0.1667, 0.2254], ["Ga", 0.5, 0.5, 0.2254], ["Ga", 0.6667, 0.8333, 0.2254], ["Ga", 0.5, 0.0, 0.2254], ["Ga", 0.6667, 0.3333, 0.2254], ["Ga", 0.8333, 0.6667, 0.2254], ["Ga", 0.8333, 0.1667, 0.2254], ["N", 0.1667, 0.6667, 0.2393], ["N", 0.3333, 1.0, 0.2393], ["N", 0.1667, 0.1667, 0.2393], ["N", 0.3333, 0.5, 0.2393], ["N", 0.5, 0.8333, 0.2393], ["N", 0.5, 0.3333, 0.2393], ["N", 0.6667, 0.6667, 0.2393], ["N", 0.8333, 1.0, 0.2393], ["N", 0.6667, 0.1667, 0.2393], ["N", 0.8333, 0.5, 0.2393], ["N", 0.0, 0.8333, 0.2393], ["N", 1.0, 0.3333, 0.2393], ["H", 0.3333, 1.0, 0.2615], ["H", 0.1667, 0.1667, 0.2615], ["H", 0.3333, 0.5, 0.2615], ["H", 0.5, 0.8333, 0.2615], ["H", 0.6667, 0.6667, 0.2615], ["H", 0.6667, 0.1667, 0.2615], ["H", 0.8333, 0.5, 0.2615], ["H", 0.0, 0.8333, 0.2615], ["H", 1.0, 0.3333, 0.2615], ["O", 0.821, 0.3254, 0.6988], ["Si", 0.2688, 0.2052, 0.7081], ["O", 0.0555, 0.5665, 0.8632], ["O", 0.997, 0.4884, 0.9608], ["O", 0.8353, 0.3684, 0.8466], ["O", 0.7591, 0.2499, 0.7995], ["O", 0.816, 0.1676, 0.9602], ["O", 0.9897, 0.5529, 0.6508], ["O", 0.7316, 0.978, 0.6915], ["O", 0.5385, 0.0114, 0.6479], ["O", 0.7006, 0.8185, 0.6456], ["O", 0.1146, 0.3615, 0.7546], ["O", 0.7812, 0.5437, 0.7497], ["Hf", 0.1038, 0.9258, 0.9272], ["O", 0.0271, 0.05, 0.8501], ["Si", 0.8645, 0.9974, 0.8595], ["O", 0.947, 0.5223, 0.8003], ["O", 0.8542, 0.1553, 0.6494], ["Hf", 0.3136, 0.5054, 0.6742], ["O", 0.9829, 0.1878, 0.707], ["O", 0.2164, 0.4446, 0.9641], ["Si", 0.1127, 0.4714, 0.9427], ["O", 0.6277, 0.1573, 0.9057], ["O", 0.6744, 0.8146, 0.9545], ["Hf", 0.0047, 0.3659, 0.7178], ["Hf", 0.251, 0.6989, 0.8794], ["Hf", 0.8071, 0.4821, 0.6759], ["O", 0.7624, 0.8284, 0.8582], ["O", 0.7582, 0.6225, 0.652], ["O", 0.3412, 0.0137, 0.914], ["O", 0.1401, 0.5021, 0.6919], ["Hf", 0.9145, 0.6258, 0.8849], ["Hf", 0.0469, 0.7517, 0.8026], ["O", 0.7094, 0.0016, 0.789], ["Hf", 0.3031, 0.3577, 0.7614], ["O", 0.2736, 0.2722, 0.8033], ["O", 0.6977, 0.7518, 0.7979], ["Si", 0.6261, 0.4366, 0.7365], ["O", 0.8481, 0.019, 0.8947], ["Hf", 0.9259, 0.0578, 0.6754], ["O", 0.8656, 0.4671, 0.9092], ["Hf", 0.1178, 0.5077, 0.7832], ["O", 0.2904, 0.364, 0.7083], ["Hf", 0.1402, 0.2655, 0.8965], ["O", 0.3112, 0.5199, 0.7878], ["O", 0.5508, 0.0349, 0.7106], ["Si", 0.7967, 0.4013, 0.8139], ["Hf", 0.4803, 0.1954, 0.9359], ["O", 0.1183, 0.7696, 0.9002], ["Si", 0.9427, 0.6213, 0.7398], ["O", 0.1926, 0.9477, 0.8121], ["Hf", 0.7524, 0.8306, 0.9147], ["O", 0.3225, 0.425, 0.9117], ["O", 0.5068, 0.526, 0.8397], ["Hf", 0.3836, 0.9003, 0.8077], ["O", 0.209, 0.9037, 0.6934], ["O", 0.4784, 0.7909, 0.8037], ["O", 0.2615, 0.1705, 0.7436], ["O", 0.0264, 0.3301, 0.924], ["Hf", 0.4948, 0.4672, 0.8832], ["O", 0.2004, 0.3512, 0.6488], ["O", 0.0141, 0.299, 0.8709], ["O", 0.6936, 0.3104, 0.65], ["Si", 0.7154, 0.1004, 0.8155], ["Hf", 0.4247, 0.5854, 0.9403], ["O", 0.2046, 0.7115, 0.797], ["Hf", 0.2208, 0.12, 0.8345], ["O", 0.1377, 0.0957, 0.9073], ["O", 0.4333, 0.8483, 0.9006], ["O", 0.0126, 0.9631, 0.6491], ["O", 0.1551, 0.8349, 0.6458], ["O", 0.2229, 0.6078, 0.9231], ["Hf", 0.4389, 0.0998, 0.7335], ["O", 0.4908, 0.5371, 0.6461], ["O", 0.6689, 0.3134, 0.9579], ["Si", 0.6185, 0.8302, 0.7853], ["O", 0.4853, 0.0158, 0.9611], ["Hf", 0.3091, 0.4575, 0.8292], ["O", 0.2769, 0.3083, 0.861], ["O", 0.2966, 0.1082, 0.6473], ["O", 0.3283, 0.1692, 0.9611], ["O", 0.9698, 0.6356, 0.7043], ["Si", 0.9969, 0.4064, 0.8514], ["Hf", 0.3473, 0.8503, 0.9394], ["O", 0.4027, 0.1936, 0.6995], ["O", 0.5835, 0.8043, 0.7508], ["O", 0.6551, 0.4673, 0.7019], ["Hf", 0.1748, 0.7112, 0.6783], ["O", 0.7084, 0.5648, 0.8744], ["Hf", 0.717, 0.6492, 0.8321], ["O", 0.5594, 0.6736, 0.6905], ["O", 0.9971, 0.9532, 0.9588], ["O", 0.5897, 0.2793, 0.7457], ["O", 0.5032, 0.4583, 0.7509], ["O", 0.5061, 0.5025, 0.9631], ["Si", 0.1734, 0.9809, 0.6656], ["O", 0.3068, 0.5757, 0.8608], ["O", 0.8994, 0.7788, 0.9121], ["O", 0.1776, 0.8373, 0.9596], ["Hf", 0.4676, 0.0355, 0.8759], ["O", 0.8145, 0.0881, 0.8399], ["O", 0.6968, 0.4655, 0.8143], ["Si", 0.6354, 0.6657, 0.6604], ["O", 0.0146, 0.7574, 0.7605], ["O", 0.0882, 0.4106, 0.8222], ["Hf", 0.8021, 0.2831, 0.9295], ["O", 0.3467, 0.7443, 0.7025], ["O", 0.3764, 0.1252, 0.856], ["Hf", 0.5464, 0.8365, 0.7114], ["O", 0.4069, 0.9942, 0.7705], ["O", 0.9261, 0.7098, 0.8381], ["O", 0.5655, 0.0498, 0.8325], ["O", 0.3923, 0.7242, 0.9644], ["O", 0.1336, 0.0854, 0.69], ["O", 0.324, 0.8583, 0.8518], ["O", 0.5632, 0.655, 0.9062], ["Hf", 0.6795, 0.1335, 0.6748], ["O", 0.0125, 0.5212, 0.7469], ["O", 0.2968, 0.6547, 0.6488], ["O", 0.5027, 0.3225, 0.9045]]}, "structure_after_r2scan": {"lattice_angstrom": [[9.567, 5.524, 0.0], [-9.567, 5.524, 0.0], [0.0, 0.0, 46.081]], "sites_fractional": [["Ga", 0.9969, 0.5055, 0.6119], ["Ga", 0.1632, 0.8301, 0.6065], ["Ga", 0.9992, 0.9915, 0.6084], ["Ga", 0.1659, 0.3322, 0.6096], ["Ga", 0.3264, 0.6636, 0.609], ["Ga", 0.3256, 0.1565, 0.6098], ["Ga", 0.492, 0.4959, 0.6064], ["Ga", 0.6658, 0.8314, 0.6069], ["Ga", 0.499, 0.9967, 0.6092], ["Ga", 0.6635, 0.3245, 0.6099], ["Ga", 0.8225, 0.6601, 0.6096], ["Ga", 0.8347, 0.1654, 0.6084], ["N", 0.1616, 0.6633, 0.5944], ["N", 0.3334, 0.9958, 0.5941], ["N", 0.1621, 0.1632, 0.5952], ["N", 0.3278, 0.4985, 0.5939], ["N", 0.4966, 0.8286, 0.5953], ["N", 0.4954, 0.3269, 0.5969], ["N", 0.6617, 0.6615, 0.5936], ["N", 0.8351, 0.9987, 0.5949], ["N", 0.6674, 0.1631, 0.5945], ["N", 0.8266, 0.4962, 0.5961], ["N", 0.991, 0.8234, 0.5945], ["N", 0.9992, 0.3375, 0.5969], ["Ga", 0.1657, 0.6656, 0.5525], ["Ga", 0.3341, 0.9998, 0.5524], ["Ga", 0.1663, 0.1667, 0.5529], ["Ga", 0.3321, 0.5001, 0.5522], ["Ga", 0.4989, 0.8327, 0.5528], ["Ga", 0.4995, 0.3318, 0.5533], ["Ga", 0.6668, 0.6661, 0.5519], ["Ga", 0.8342, 0.0004, 0.5525], ["Ga", 0.6668, 0.1662, 0.5526], ["Ga", 0.8329, 0.4998, 0.5534], ["Ga", 0.9982, 0.8317, 0.5523], ["Ga", 0.0004, 0.335, 0.5536], ["N", 0.0, 0.5, 0.5386], ["N", 0.1667, 0.8333, 0.5386], ["N", 0.0, 0.0, 0.5386], ["N", 0.1667, 0.3333, 0.5386], ["N", 0.3333, 0.6667, 0.5386], ["N", 0.3333, 0.1667, 0.5386], ["N", 0.5, 0.5, 0.5386], ["N", 0.6667, 0.8333, 0.5386], ["N", 0.5, 0.0, 0.5386], ["N", 0.6667, 0.3333, 0.5386], ["N", 0.8333, 0.6667, 0.5386], ["N", 0.8333, 0.1667, 0.5386], ["Ga", 0.0, 0.5, 0.4962], ["Ga", 0.1667, 0.8333, 0.4962], ["Ga", 0.0, 0.0, 0.4962], ["Ga", 0.1667, 0.3333, 0.4962], ["Ga", 0.3333, 0.6667, 0.4962], ["Ga", 0.3333, 0.1667, 0.4962], ["Ga", 0.5, 0.5, 0.4962], ["Ga", 0.6667, 0.8333, 0.4962], ["Ga", 0.5, 0.0, 0.4962], ["Ga", 0.6667, 0.3333, 0.4962], ["Ga", 0.8333, 0.6667, 0.4962], ["Ga", 0.8333, 0.1667, 0.4962], ["N", 0.1667, 0.6667, 0.4823], ["N", 0.3333, 1.0, 0.4823], ["N", 0.1667, 0.1667, 0.4823], ["N", 0.3333, 0.5, 0.4823], ["N", 0.5, 0.8333, 0.4823], ["N", 0.5, 0.3333, 0.4823], ["N", 0.6667, 0.6667, 0.4823], ["N", 0.8333, 1.0, 0.4823], ["N", 0.6667, 0.1667, 0.4823], ["N", 0.8333, 0.5, 0.4823], ["N", 0.0, 0.8333, 0.4823], ["N", 1.0, 0.3333, 0.4823], ["Ga", 0.1667, 0.6667, 0.4398], ["Ga", 0.3333, 1.0, 0.4398], ["Ga", 0.1667, 0.1667, 0.4398], ["Ga", 0.3333, 0.5, 0.4398], ["Ga", 0.5, 0.8333, 0.4398], ["Ga", 0.5, 0.3333, 0.4398], ["Ga", 0.6667, 0.6667, 0.4398], ["Ga", 0.8333, 1.0, 0.4398], ["Ga", 0.6667, 0.1667, 0.4398], ["Ga", 0.8333, 0.5, 0.4398], ["Ga", 0.0, 0.8333, 0.4398], ["Ga", 1.0, 0.3333, 0.4398], ["N", 0.0, 0.5, 0.4259], ["N", 0.1667, 0.8333, 0.4259], ["N", 0.0, 0.0, 0.4259], ["N", 0.1667, 0.3333, 0.4259], ["N", 0.3333, 0.6667, 0.4259], ["N", 0.3333, 0.1667, 0.4259], ["N", 0.5, 0.5, 0.4259], ["N", 0.6667, 0.8333, 0.4259], ["N", 0.5, 0.0, 0.4259], ["N", 0.6667, 0.3333, 0.4259], ["N", 0.8333, 0.6667, 0.4259], ["N", 0.8333, 0.1667, 0.4259], ["Ga", 0.0, 0.5, 0.3834], ["Ga", 0.1667, 0.8333, 0.3834], ["Ga", 0.0, 0.0, 0.3834], ["Ga", 0.1667, 0.3333, 0.3834], ["Ga", 0.3333, 0.6667, 0.3834], ["Ga", 0.3333, 0.1667, 0.3834], ["Ga", 0.5, 0.5, 0.3834], ["Ga", 0.6667, 0.8333, 0.3834], ["Ga", 0.5, 0.0, 0.3834], ["Ga", 0.6667, 0.3333, 0.3834], ["Ga", 0.8333, 0.6667, 0.3834], ["Ga", 0.8333, 0.1667, 0.3834], ["N", 0.1667, 0.6667, 0.3695], ["N", 0.3333, 1.0, 0.3695], ["N", 0.1667, 0.1667, 0.3695], ["N", 0.3333, 0.5, 0.3695], ["N", 0.5, 0.8333, 0.3695], ["N", 0.5, 0.3333, 0.3695], ["N", 0.6667, 0.6667, 0.3695], ["N", 0.8333, 1.0, 0.3695], ["N", 0.6667, 0.1667, 0.3695], ["N", 0.8333, 0.5, 0.3695], ["N", 0.0, 0.8333, 0.3695], ["N", 1.0, 0.3333, 0.3695], ["H", 0.3333, 1.0, 0.3474], ["H", 0.1667, 0.1667, 0.3474], ["H", 0.3333, 0.5, 0.3474], ["H", 0.5, 0.8333, 0.3474], ["H", 0.6667, 0.6667, 0.3474], ["H", 0.6667, 0.1667, 0.3474], ["H", 0.8333, 0.5, 0.3474], ["H", 0.0, 0.8333, 0.3474], ["H", 1.0, 0.3333, 0.3474], ["Ga", 0.0027, 0.5019, 0.0007], ["Ga", 0.1699, 0.8372, 0.9999], ["Ga", 0.0026, 0.0016, 0.9969], ["Ga", 0.1734, 0.3472, 0.0006], ["Ga", 0.3437, 0.6757, 0.003], ["Ga", 0.3322, 0.1691, 0.0003], ["Ga", 0.5038, 0.4998, 0.0019], ["Ga", 0.6726, 0.8388, 0.9945], ["Ga", 0.5042, 0.007, 0.0007], ["Ga", 0.6678, 0.3317, 0.9983], ["Ga", 0.8365, 0.6713, 0.0063], ["Ga", 0.834, 0.1679, 0.9986], ["N", 0.1705, 0.6698, 0.0138], ["N", 0.3335, 0.0024, 0.0146], ["N", 0.1656, 0.1731, 0.0126], ["N", 0.3412, 0.5072, 0.0158], ["N", 0.513, 0.844, 0.0141], ["N", 0.5044, 0.3335, 0.0141], ["N", 0.6703, 0.6731, 0.0134], ["N", 0.8364, 0.0006, 0.0118], ["N", 0.6701, 0.1712, 0.0144], ["N", 0.8337, 0.5011, 0.013], ["N", 0.0046, 0.8363, 0.0143], ["N", 0.0014, 0.3351, 0.014], ["Ga", 0.1672, 0.6674, 0.0563], ["Ga", 0.3338, 0.0004, 0.0563], ["Ga", 0.1659, 0.1674, 0.0555], ["Ga", 0.3337, 0.5004, 0.0572], ["Ga", 0.5036, 0.8362, 0.0561], ["Ga", 0.5007, 0.3326, 0.0562], ["Ga", 0.6656, 0.6687, 0.0564], ["Ga", 0.8332, 0.9995, 0.0546], ["Ga", 0.6672, 0.1671, 0.0561], ["Ga", 0.8326, 0.4981, 0.0566], ["Ga", 0.0025, 0.8358, 0.0568], ["Ga", 0.9997, 0.3323, 0.0561], ["N", 0.0, 0.5, 0.0703], ["N", 0.1667, 0.8333, 0.0703], ["N", 0.0, 0.0, 0.0703], ["N", 0.1667, 0.3333, 0.0703], ["N", 0.3333, 0.6667, 0.0703], ["N", 0.3333, 0.1667, 0.0703], ["N", 0.5, 0.5, 0.0703], ["N", 0.6667, 0.8333, 0.0703], ["N", 0.5, 0.0, 0.0703], ["N", 0.6667, 0.3333, 0.0703], ["N", 0.8333, 0.6667, 0.0703], ["N", 0.8333, 0.1667, 0.0703], ["Ga", 0.0, 0.5, 0.1127], ["Ga", 0.1667, 0.8333, 0.1127], ["Ga", 0.0, 0.0, 0.1127], ["Ga", 0.1667, 0.3333, 0.1127], ["Ga", 0.3333, 0.6667, 0.1127], ["Ga", 0.3333, 0.1667, 0.1127], ["Ga", 0.5, 0.5, 0.1127], ["Ga", 0.6667, 0.8333, 0.1127], ["Ga", 0.5, 0.0, 0.1127], ["Ga", 0.6667, 0.3333, 0.1127], ["Ga", 0.8333, 0.6667, 0.1127], ["Ga", 0.8333, 0.1667, 0.1127], ["N", 0.1667, 0.6667, 0.1266], ["N", 0.3333, 1.0, 0.1266], ["N", 0.1667, 0.1667, 0.1266], ["N", 0.3333, 0.5, 0.1266], ["N", 0.5, 0.8333, 0.1266], ["N", 0.5, 0.3333, 0.1266], ["N", 0.6667, 0.6667, 0.1266], ["N", 0.8333, 1.0, 0.1266], ["N", 0.6667, 0.1667, 0.1266], ["N", 0.8333, 0.5, 0.1266], ["N", 0.0, 0.8333, 0.1266], ["N", 1.0, 0.3333, 0.1266], ["Ga", 0.1667, 0.6667, 0.1691], ["Ga", 0.3333, 1.0, 0.1691], ["Ga", 0.1667, 0.1667, 0.1691], ["Ga", 0.3333, 0.5, 0.1691], ["Ga", 0.5, 0.8333, 0.1691], ["Ga", 0.5, 0.3333, 0.1691], ["Ga", 0.6667, 0.6667, 0.1691], ["Ga", 0.8333, 1.0, 0.1691], ["Ga", 0.6667, 0.1667, 0.1691], ["Ga", 0.8333, 0.5, 0.1691], ["Ga", 0.0, 0.8333, 0.1691], ["Ga", 1.0, 0.3333, 0.1691], ["N", 0.0, 0.5, 0.183], ["N", 0.1667, 0.8333, 0.183], ["N", 0.0, 0.0, 0.183], ["N", 0.1667, 0.3333, 0.183], ["N", 0.3333, 0.6667, 0.183], ["N", 0.3333, 0.1667, 0.183], ["N", 0.5, 0.5, 0.183], ["N", 0.6667, 0.8333, 0.183], ["N", 0.5, 0.0, 0.183], ["N", 0.6667, 0.3333, 0.183], ["N", 0.8333, 0.6667, 0.183], ["N", 0.8333, 0.1667, 0.183], ["Ga", 0.0, 0.5, 0.2254], ["Ga", 0.1667, 0.8333, 0.2254], ["Ga", 0.0, 0.0, 0.2254], ["Ga", 0.1667, 0.3333, 0.2254], ["Ga", 0.3333, 0.6667, 0.2254], ["Ga", 0.3333, 0.1667, 0.2254], ["Ga", 0.5, 0.5, 0.2254], ["Ga", 0.6667, 0.8333, 0.2254], ["Ga", 0.5, 0.0, 0.2254], ["Ga", 0.6667, 0.3333, 0.2254], ["Ga", 0.8333, 0.6667, 0.2254], ["Ga", 0.8333, 0.1667, 0.2254], ["N", 0.1667, 0.6667, 0.2393], ["N", 0.3333, 1.0, 0.2393], ["N", 0.1667, 0.1667, 0.2393], ["N", 0.3333, 0.5, 0.2393], ["N", 0.5, 0.8333, 0.2393], ["N", 0.5, 0.3333, 0.2393], ["N", 0.6667, 0.6667, 0.2393], ["N", 0.8333, 1.0, 0.2393], ["N", 0.6667, 0.1667, 0.2393], ["N", 0.8333, 0.5, 0.2393], ["N", 0.0, 0.8333, 0.2393], ["N", 1.0, 0.3333, 0.2393], ["H", 0.3333, 1.0, 0.2615], ["H", 0.1667, 0.1667, 0.2615], ["H", 0.3333, 0.5, 0.2615], ["H", 0.5, 0.8333, 0.2615], ["H", 0.6667, 0.6667, 0.2615], ["H", 0.6667, 0.1667, 0.2615], ["H", 0.8333, 0.5, 0.2615], ["H", 0.0, 0.8333, 0.2615], ["H", 1.0, 0.3333, 0.2615], ["O", 0.8156, 0.3254, 0.6986], ["Si", 0.257, 0.204, 0.7086], ["O", 0.0466, 0.5673, 0.8628], ["O", 0.9918, 0.4903, 0.9609], ["O", 0.8254, 0.3705, 0.8462], ["O", 0.7498, 0.2508, 0.7992], ["O", 0.8129, 0.17, 0.9602], ["O", 0.9844, 0.5523, 0.6505], ["O", 0.7264, 0.9754, 0.6916], ["O", 0.5357, 0.0106, 0.6478], ["O", 0.6947, 0.8167, 0.6457], ["O", 0.1047, 0.3603, 0.7548], ["O", 0.7706, 0.5365, 0.749], ["Hf", 0.0987, 0.9239, 0.9267], ["O", 0.0131, 0.0482, 0.8494], ["Si", 0.8523, 0.9973, 0.8595], ["O", 0.9364, 0.5223, 0.7996], ["O", 0.8496, 0.1526, 0.6491], ["Hf", 0.3072, 0.5037, 0.6742], ["O", 0.9765, 0.188, 0.7061], ["O", 0.2076, 0.4425, 0.9641], ["Si", 0.1051, 0.4709, 0.9425], ["O", 0.6197, 0.1562, 0.9056], ["O", 0.6792, 0.8206, 0.9541], ["Hf", 0.9988, 0.3646, 0.7179], ["Hf", 0.2422, 0.698, 0.8792], ["Hf", 0.801, 0.4807, 0.6758], ["O", 0.749, 0.8274, 0.8596], ["O", 0.7524, 0.6208, 0.6518], ["O", 0.3337, 0.0127, 0.914], ["O", 0.1337, 0.5019, 0.6919], ["Hf", 0.9045, 0.625, 0.8848], ["Hf", 0.0345, 0.7511, 0.8021], ["O", 0.6991, 0.0029, 0.7885], ["Hf", 0.2929, 0.3558, 0.7617], ["O", 0.2626, 0.2697, 0.8032], ["O", 0.687, 0.7543, 0.7987], ["Si", 0.6152, 0.43, 0.7357], ["O", 0.8421, 0.0226, 0.8948], ["Hf", 0.9191, 0.054, 0.6754], ["O", 0.8578, 0.4664, 0.9089], ["Hf", 0.1096, 0.5092, 0.783], ["O", 0.2787, 0.3628, 0.7083], ["Hf", 0.1262, 0.2596, 0.896], ["O", 0.3019, 0.5195, 0.7878], ["O", 0.5444, 0.0323, 0.7098], ["Si", 0.7865, 0.4021, 0.8134], ["Hf", 0.4759, 0.196, 0.9355], ["O", 0.1096, 0.7673, 0.8998], ["Si", 0.9325, 0.6196, 0.7395], ["O", 0.1811, 0.9463, 0.812], ["Hf", 0.7423, 0.828, 0.9133], ["O", 0.3094, 0.4174, 0.9115], ["O", 0.4948, 0.524, 0.8397], ["Hf", 0.3706, 0.9019, 0.8071], ["O", 0.2079, 0.9058, 0.6937], ["O", 0.4665, 0.7934, 0.803], ["O", 0.2452, 0.1679, 0.7437], ["O", 0.0185, 0.3302, 0.9237], ["Hf", 0.4833, 0.4639, 0.883], ["O", 0.1946, 0.3501, 0.6488], ["O", 0.0017, 0.2983, 0.8706], ["O", 0.6894, 0.3091, 0.6497], ["Si", 0.7038, 0.1007, 0.8151], ["Hf", 0.4118, 0.5774, 0.9398], ["O", 0.1928, 0.7122, 0.7968], ["Hf", 0.2085, 0.1181, 0.8344], ["O", 0.1282, 0.0911, 0.9062], ["O", 0.4262, 0.8487, 0.9], ["O", 0.0079, 0.9618, 0.6488], ["O", 0.1517, 0.835, 0.6461], ["O", 0.2163, 0.6065, 0.923], ["Hf", 0.4271, 0.0926, 0.732], ["O", 0.4852, 0.5361, 0.6458], ["O", 0.6644, 0.3146, 0.9576], ["Si", 0.6077, 0.8313, 0.7852], ["O", 0.483, 0.0163, 0.9609], ["Hf", 0.2965, 0.4544, 0.8291], ["O", 0.2632, 0.3043, 0.8607], ["O", 0.2917, 0.1088, 0.6474], ["O", 0.3276, 0.1727, 0.9613], ["O", 0.9607, 0.6371, 0.704], ["Si", 0.9864, 0.4069, 0.8511], ["Hf", 0.3456, 0.851, 0.9392], ["O", 0.3922, 0.1953, 0.6999], ["O", 0.5754, 0.803, 0.7507], ["O", 0.6461, 0.4641, 0.7012], ["Hf", 0.1694, 0.7101, 0.6786], ["O", 0.6979, 0.5647, 0.8744], ["Hf", 0.7046, 0.6474, 0.8323], ["O", 0.5531, 0.6717, 0.6904], ["O", 0.0015, 0.9556, 0.9594], ["O", 0.5786, 0.2721, 0.7444], ["O", 0.4928, 0.4519, 0.7504], ["O", 0.4997, 0.5018, 0.9628], ["Si", 0.1696, 0.9812, 0.6657], ["O", 0.2949, 0.5713, 0.8612], ["O", 0.8915, 0.7793, 0.9118], ["O", 0.1756, 0.8353, 0.9594], ["Hf", 0.4577, 0.0347, 0.8753], ["O", 0.7993, 0.085, 0.8399], ["O", 0.6859, 0.4658, 0.8139], ["Si", 0.6292, 0.6634, 0.6604], ["O", 0.0014, 0.7563, 0.7601], ["O", 0.0776, 0.4111, 0.8219], ["Hf", 0.7956, 0.2814, 0.929], ["O", 0.3411, 0.7427, 0.7024], ["O", 0.364, 0.1227, 0.8556], ["Hf", 0.541, 0.8357, 0.7113], ["O", 0.3912, 0.9905, 0.7695], ["O", 0.9141, 0.709, 0.8378], ["O", 0.5536, 0.0521, 0.8316], ["O", 0.3898, 0.7231, 0.964], ["O", 0.1249, 0.0822, 0.6901], ["O", 0.3146, 0.8573, 0.8516], ["O", 0.5511, 0.65, 0.9063], ["Hf", 0.6762, 0.1329, 0.6747], ["O", 0.0073, 0.5242, 0.7463], ["O", 0.2919, 0.6535, 0.6487], ["O", 0.4932, 0.3195, 0.9039]]}, "definitions": "The barrier for holes is the channel's valence edge less the insulator's, and that for electrons is the insulator's conduction edge less the channel's. By our own rule, the glass's valence edge passes over one filled level for every 20 anions, which in oxides usually puts it 0.2 to 0.7 eV under the highest, and with nitrogen can put it further. Its conduction edge passes over up to as many empty levels that are spread over fewer than ten atoms.", "notes_on_the_results": {"known_limit": "Against 12 measured cases on GaN and SiC, ten of this method's conduction edges were within about 0.8 eV, as often high as low. MgO's was about 3 eV too low, and that of an oxide of Al and Ti 1.5 eV too high. So a change in the barrier for electrons between insulators was no better than predicting none. "}, "run_times": ["r²SCAN and HSE06 on the channel's crystal (4 atoms): 11 s on 16 vCPUs (Intel Xeon).", "melt, quench and vibrations of the glass with PET-MAD, 6 runs (102 atoms): 1,969 to 2,621 s each on 4 vCPUs (AMD EPYC).", "r²SCAN relaxation of the glass in the DFT code, 6 runs (102 atoms): 174 to 953 s each on 16 vCPUs (AMD EPYC, Intel Xeon).", "levels of the glass in the DFT code, once with HSE06 and twice with dielectric-dependent PBE0, 6 runs (102 atoms): 341 to 704 s each on 16 vCPUs (AMD EPYC, Intel Xeon).", "melt and quench of the insulator on the channel with PET-MAD, 10 runs (288 atoms): 689 to 1,713 s each on 16 vCPUs (AMD EPYC, Intel Xeon).", "r²SCAN relaxation of the stack in the DFT code, 10 runs (378 atoms): 384 to 1,219 s each on 16 vCPUs (AMD EPYC, Intel Xeon)."]}